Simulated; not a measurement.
{"formula": "LaOCl", "space_group": "P4/nmm", "property": "lattice thermal conductivity", "of": {"temperature_K": 600}, "method": {"name": "the phonons' Boltzmann equation with three-phonon, four-phonon and isotope scattering, and wave-like tunnelling between branches, on forces from r²SCAN", "program": "The DFT code, phono3py 4.13 and FourPhonon 1.3, with our own scripts for the force constants", "known_error": "In our test of r²SCAN near 300 K on 7 crystals with such strongly damped phonons, it was typically a factor of 1.4 from the measured value, and mostly too low."}, "notes": ["The conductivity is a mean over directions, for the perfect lattice as it is at 0 K, whether or not that survives to this temperature.", "The force constants were fitted to the forces in 108 randomly displaced supercells, with Born charges found by perturbation theory with r²SCAN.", "The strongest bonds set the cubic forces' share, which says little of a loosely held atom.", "The carriers' medians are weighted by the heat that each mode carries, and that of the free path needn't be the product of the other two. These medians follow whichever modes still carry the heat, so more scattering can raise them.", "The carriers' speed along a direction is only its part that way, and the figures that name no direction are of the mean.", "Branches are counted from the lowest at each wavevector.", "The phonons' mesh has 2,025 wavevectors, and a listed mode's share of the heat is that of all its equivalent wavevectors together. The modes nearest Γ also stand for the longer waves that the mesh misses, so their shares, and those of the lowest frequencies, depend on the mesh.", "Tunnelling between branches is in the conductivity, and is left out of the shares of the heat and of the medians.", "Wavevectors q are in the reciprocal axes of the conventional cell.", "The remaining notes are on the crystal's structure and ground state.", "The gap in r²SCAN is typically 20 to 30% too narrow, by our tests."], "caution": "Some of these results are doubtful; see the notes after them.", "values": {"conductivity_W_per_m_K": 2.6, "conductivity_by_axis_W_per_m_K": {"a": 3.4, "b": 3.4, "c": 1.1}, "isotopically_pure_conductivity_W_per_m_K": 2.6, "conductivity_in_100_nm_grains_W_per_m_K": 2.3, "conductivity_by_axis_within_one_100_nm_grain_W_per_m_K": {"a": 2.9, "b": 2.9, "c": 0.91}, "frequency_below_which_heat_is_carried_in_100_nm_grains_cm-1": {"50%": 87, "90%": 363}, "percent_of_heat_by_the_lowest_three_branches_in_100_nm_grains": 62, "lattice_thermal_diffusivity_mm2_per_s": 1.3, "isochoric_heat_capacity_MJ_per_m3_K": 2.04, "heat_carriers": {"median_free_path_nm": 5.5, "median_speed_km_per_s": 2.5, "median_lifetime_ps": 2.6, "percent_of_heat_capacity_that_carries_half_the_heat": 4.3}, "heat_carriers_along_the_best_direction": {"median_speed_km_per_s": 2.1, "median_lifetime_ps": 2.4, "percent_of_heat_capacity_that_carries_half_the_heat": 2.8}, "heat_carriers_along_the_worst_direction": {"median_speed_km_per_s": 1.6, "median_lifetime_ps": 4.6, "percent_of_heat_capacity_that_carries_half_the_heat": 0.51}, "frequency_below_which_heat_is_carried_cm-1": {"50%": 79, "90%": 354}, "percent_of_heat_by_frequency_cm-1": {"0 to 50": 30, "50 to 100": 34, "100 to 150": 11, "150 to 200": 6, "200 to 250": 0, "250 to 300": 1, "300 to 350": 8, "350 to 400": 7, "over 400": 4}, "percent_of_heat_by_branch": {"1": 20, "2": 25, "3": 22, "4": 1, "5": 2, "6": 2, "7 to 18": 28}, "modes_that_carry_the_most_heat": [{"branch": 3, "at": "q = (1/15, 0, 0)", "equivalent_wavevectors": 4, "frequency_cm-1": 27, "speed_km_per_s": 5.0, "lifetime_ps": 31, "percent_of_heat": 4.2}, {"branch": 2, "at": "q = (1/15, 1/15, 0)", "equivalent_wavevectors": 4, "frequency_cm-1": 22, "speed_km_per_s": 2.9, "lifetime_ps": 50, "percent_of_heat": 1.9}, {"branch": 1, "at": "q = (1/15, 0, 1/9)", "equivalent_wavevectors": 8, "frequency_cm-1": 18, "speed_km_per_s": 2.3, "lifetime_ps": 36, "percent_of_heat": 1.7}, {"branch": 3, "at": "q = (1/15, 0, 1/9)", "equivalent_wavevectors": 8, "frequency_cm-1": 35, "speed_km_per_s": 4.6, "lifetime_ps": 8.7, "percent_of_heat": 1.6}, {"branch": 3, "at": "q = (1/15, 1/15, 0)", "equivalent_wavevectors": 4, "frequency_cm-1": 40, "speed_km_per_s": 5.0, "lifetime_ps": 10, "percent_of_heat": 1.2}, {"branch": 3, "at": "q = (1/15, 1/15, 1/9)", "equivalent_wavevectors": 8, "frequency_cm-1": 45, "speed_km_per_s": 4.7, "lifetime_ps": 6.7, "percent_of_heat": 1.2}, {"branch": 3, "at": "q = (0, 0, 1/9)", "equivalent_wavevectors": 2, "frequency_cm-1": 22, "speed_km_per_s": 4.1, "lifetime_ps": 27, "percent_of_heat": 1.2}, {"branch": 2, "at": "q = (1/15, 1/15, 1/9)", "equivalent_wavevectors": 8, "frequency_cm-1": 26, "speed_km_per_s": 2.8, "lifetime_ps": 18, "percent_of_heat": 1.1}], "heat_capacity_weighted_anharmonic_linewidth_percent_of_frequency": 4.4, "cubic_forces_at_classical_thermal_displacements_percent_of_harmonic": 19, "four_phonon_percent_of_heat_carrying_phonons_scattering": 14, "tunnelling_percent_of_conductivity": 8}, "structure": {"origin_choice": 2, "cell": {"a": 4.119, "c": 6.947}, "sites": [["La", "2c", 0.25, 0.25, 0.1744], ["O", "2a", 0.75, 0.25, 0], ["Cl", "2c", 0.25, 0.25, 0.6317]], "relaxed_in": "r²SCAN", "starting_structure": "a measured one from the Crystallography Open Database"}, "ground_state": {"method": "r²SCAN", "program": "dft", "energy_above_hull_meV_per_atom": 0, "magnetic_order": "none"}, "notes_on_the_results": {"notes": ["The conductivity would be 20% higher without four-phonon scattering, and 2% lower in the relaxation-time approximation.", "Our own correction for the longest sound waves, which phono3py's mesh samples poorly, gives 7% of the conductivity.", "The grains' walls are taken to scatter every phonon. The conductivity in grains includes 0.21 W/(m K) of tunnelling, which was calculated again with the walls' scattering added to the modes' widths. The values by axis within one grain include tunnelling.", "Tunnelling isn't calculated again for the mean values without four-phonon scattering and with one isotope of each element, but is held at 0.20 W/(m K).", "By the fitted force constants, the lowest optical mode at Γ is 115 cm⁻¹, moving the atoms mostly perpendicular to c, with 81% of its kinetic energy on Cl and 19% on La; and the lowest mode of the waves that double the cell, at Z, is 42 cm⁻¹, moving the atoms mostly perpendicular to c, with 88% of its kinetic energy on La. A mode can be low because its atoms are heavy, so these shares needn't show which atom is held most loosely.", "At 600 K its phonons are strongly damped. Heat then also shifts their frequencies, which is left out, and can change the value by a third or more.", "A separate calculation of its harmonic spectrum, by frozen waves, found no imaginary mode at its own wavevectors."]}, "run_times": {"this_property": ["Drawing of randomly displaced supercells: 1 s on 4 vCPUs (Intel Xeon).", "r²SCAN single point, 112 runs: from 7 s (18 atoms, 9 k-points) to 27 s (30 atoms, 12 k-points) on 4 vCPUs (AMD EPYC), summing to 27 min.", "r²SCAN DFPT permittivity and Born charges with their ground state (6 atoms, 72 k-points, further k-points of its own for the field's response): 13 s on 4 vCPUs (AMD EPYC).", "phono3py and FourPhonon, phonon Boltzmann transport with three-phonon scattering and randomly sampled four-phonon processes, after a fit of force constants to given forces (6 atoms, 2,025 three-phonon q-points): 3.7 min on 16 vCPUs (AMD EPYC).", "Together these used 2.8 vCPU-hours."]}}